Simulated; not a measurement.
{"material": "A free film of polar orthorhombic (Pca2₁) ZrO2 with (010) faces, 6 layers of cations thick, at its crystal's own lattice, with 2 × (HF taken up) on each face of the cell", "series": ["A free film of polar orthorhombic (Pca2₁) ZrO2 with (010) faces, 6 layers of cations thick, at its crystal's own lattice, with both faces ended alike. What changes is the ending.", "A free film of a compound in the phase polar orthorhombic (Pca2₁) with (010) faces, 6 layers of cations thick, at its crystal's own lattice, with 2 × (HF taken up) on each face of the cell. What changes is the compound.", "A free film of ZrO2 with faces that come from the fluorite cube's {100}, 6 layers of cations thick, at its crystal's own lattice, with 2 × (HF taken up) on each face of the cell. What changes is the phase and its face.", "A free film of polar orthorhombic (Pca2₁) ZrO2 with (010) faces, 6 layers of cations thick, at its crystal's own lattice, with n × (HF taken up) on each face of the cell. What changes is the number n."], "method": "Plane-wave PAW DFT in VASP 6.6.1, with static nuclei and a 600 eV cutoff, on a neutral periodic film of Zr12O24F4H4 with 14 Å of vacuum and a dipole correction. It was cut from the crystal's r²SCAN+rVV10 structure (indexed on a cell of 5.273, 5.062 and 5.085 Å at 90.0°, 90.0° and 90.0°), with a face of 5.085 × 5.273 Å at 90.0°. Energies are on a 2×2 k-mesh that is shifted off Γ. Levels are on a 2×2 one with Γ, which can miss a band's edge, and so are HSE06's energies, as differences from r²SCAN+rVV10's. One-shot HSE06 is HSE06's energy and levels on r²SCAN+rVV10's orbitals, without self-consistency. There is no vibrational energy, substrate or electrode. The learned potential PET-MAD, with an electrostatic term of ours, relaxed 483 arrangements of a face on 1 cut of the crystal, with the inside held, and then 48 whole films. It also relaxed 7 starts made from the forms that like films take at another thickness or strain, in a smaller cell or in a like compound. This film comes from such a start. With steps from PET-MAD, r²SCAN+rVV10 relaxed 6 structures, and this is the lowest that keeps the phase. The others ended +0.28, +0.36, +0.42, +0.43 and +0.44 eV from it. No larger cell was searched, and no other phase unless this film or a like one fell into it. Every atom was free, with no symmetry. The other functionals' values are single points on that structure and on its crystal's. By our own marks, a film keeps its phase if at most a twentieth of its middle layers' bonds break, as few are new, and as vectors they lie within 0.35 Å of the crystal's on average. A bond that moves by over 1.2 Å counts as broken.", "known_errors": ["We have no measured energy for this sort of ending.", "The crystals' ionisation energies in HSE06, one-shot or self-consistent, against 9 from photoemission on oxides and GaN: 7% off on average (our mark is 10%), and 3 are too large in size; the changes between them are 71% off (mark 50%), and 24 of 27 go the right way. This missed our marks.", "A search with twice the effort, from another seed, found a lower form, by over 0.02 J/m², in 3 of 34 films with an ending or moved ions that keep their phase. The largest gain was 0.09 J/m², or 8% of their mean surface energy.", "The records give the forms so found, but a film with no such start may have missed as much.", "With hydrogen on the faces, the levels depend on which of several nearly tied arrangements is lowest. In 33 of our first 94 watered films with several forms, those within 0.1 eV of each other differed by over 0.5 eV in the vacuum's step, and by up to 1.9 eV, or 30% of an ionisation energy.", "In PBEsol, Quantum ESPRESSO's energies for each area differ from VASP's by 1.1% on average, in 82 of our bare films.", "On average over the 319 of our bare ZrO2 films that had both, one-shot HSE06 differs from self-consistent HSE06 by 0.2% in the energy for each area, +0.05 eV (+0.6%) in the ionisation energy and +0.12 eV (+2.4%) in the gap."], "doubts": ["Some of these results are doubtful; see the notes after them."], "thickness_at_the_crystal's_density_nm": 1.52, "r²SCAN+rVV10_phase": "Of the 44 bonds that its middle has as cut, it has broken 0, and it has made 0 new. As vectors they lie 0.03 Å from the crystal's. The coordination there is 6.7. So it keeps its phase.", "energies": {"about": "The film's energy over that of its crystal and the gases, for the area of its two faces, so it's their mean. The cell takes up 4 HF, as free molecules at 0 K.", "surface_energy_J_per_m2": {"r²SCAN+rVV10": -0.936, "r²SCAN": -1.028, "PBEsol": -0.874, "LDA": -1.111, "one-shot HSE06": -0.896, "HSE06": -0.9}, "the_compound's_usual_phase": "monoclinic (P2₁/c)", "the_film's_energy_over_that_phase's_crystal_and_the_gases_meV_per_cation": {"r²SCAN+rVV10": -226.4, "r²SCAN": -236.9, "PBEsol": -191.6, "LDA": -269.9, "one-shot HSE06": -187.4, "HSE06": -188.3}, "its_own_crystal's_part_of_that_meV_per_cation": {"r²SCAN+rVV10": 34.8, "r²SCAN": 50.0, "PBEsol": 52.3, "LDA": 40.1, "one-shot HSE06": 62.4, "HSE06": 62.7}, "coverage": "7.46 × (HF taken up) per nm²", "energy_of_the_change_from_the_bare_film_eV": {"for": "each (HF taken up)", "r²SCAN+rVV10": -2.535, "r²SCAN": -2.419, "PBEsol": -2.162, "LDA": -2.544, "one-shot HSE06": -2.212, "HSE06": -2.213, "methods_agree_on_the_sign": "yes"}}, "r²SCAN+rVV10_stress": {"about": "The film's stress beyond its crystal's, as the mean of its two faces. It's positive where a face would shrink, and x is along the cell's first axis.", "surface_stress_N_per_m": {"xx": 0.0, "yy": -0.15, "xy": 0.0}}, "r²SCAN+rVV10_polarisation": {"cations'_mean_shift_against_the_anions_along_x_y_and_the_normal_A": {"in_the_crystal": [-0.289, 0.0, 0.0], "in_the_film's_middle": [-0.275, 0.0, 0.0]}, "about_that_shift": "The film's is the crystal's, plus the mean change in each middle cation's offset from the centre of the 8 anions that are its nearest in the unstrained crystal.", "that_shift_in_the_middle_along_the_crystal's_as_percent_of_it": 95}, "levels_eV": {"the_top's_vacuum_over_the_bottom's": {"r²SCAN+rVV10": 0.0, "r²SCAN": 0.0, "PBEsol": 0.0, "LDA": 0.0, "HSE06": 0.0}, "about_the_edges": "Against the vacuum beside each face. The film's own edges are its last filled and first empty levels, wherever in the film they lie. The crystal's edges are those of the bulk, placed by the mean potential at the middle layers' cations, so they leave out surface states and confinement.", "the_film's_own_edges": {"r²SCAN+rVV10": {"top": {"ionisation_energy": 6.95, "electron_affinity": 2.47}, "bottom": {"ionisation_energy": 6.95, "electron_affinity": 2.46}, "gap": 4.48}, "one-shot HSE06": {"top": {"ionisation_energy": 7.71, "electron_affinity": 1.98}, "bottom": {"ionisation_energy": 7.7, "electron_affinity": 1.98}, "gap": 5.72}, "HSE06": {"top": {"ionisation_energy": 7.71, "electron_affinity": 2.08}, "bottom": {"ionisation_energy": 7.71, "electron_affinity": 2.08}, "gap": 5.63}}, "the_crystal's_edges": {"r²SCAN+rVV10": {"top": {"ionisation_energy": 6.96, "electron_affinity": 2.58}, "bottom": {"ionisation_energy": 6.95, "electron_affinity": 2.57}, "gap": 4.38}, "one-shot HSE06": {"top": {"ionisation_energy": 7.71, "electron_affinity": 2.09}, "bottom": {"ionisation_energy": 7.7, "electron_affinity": 2.09}, "gap": 5.61}, "HSE06": {"top": {"ionisation_energy": 7.71, "electron_affinity": 2.2}, "bottom": {"ionisation_energy": 7.71, "electron_affinity": 2.2}, "gap": 5.51}}, "change_in_the_crystal's_ionisation_energy_from_the_bare_film_as_the_faces'_mean": {"r²SCAN+rVV10": -0.69, "one-shot HSE06": -0.7, "HSE06": -0.7, "methods_agree_on_the_sign": "yes"}}, "r²SCAN+rVV10_structure": {"about": "Coordinations are Hoppe's effective ones, with their weighted bond lengths. An anion's charge is Bader's, with its hydrogens'. A face's anions are those down to 1.2 Å under its outer layer of cations.", "space_group_within_0.05_A": "Pca2_1", "its_cut_leaves_two_like_faces": true, "the_crystal": {"coordination": 6.8, "bond_A": 2.148, "bader_charge_e": 2.68, "anions": ["4 O on 3 cations at 2.12 Å, -1.33 e", "4 O on 4 cations at 2.19 Å, -1.35 e"]}, "layers_of_cations_from_the_top": {"coordination": [6.9, 6.7, 6.7, 6.7, 6.7, 6.9], "bond_A": [2.132, 2.147, 2.145, 2.146, 2.147, 2.132], "bader_charge_e": [2.75, 2.68, 2.68, 2.68, 2.68, 2.75]}, "spacings_between_them_A": [2.687, 2.379, 2.699, 2.379, 2.687], "their_changes_from_the_crystal's_percent": [-0.6, 0.9, -0.2, 0.9, -0.6], "each_face's_anions_and_any_foreign_ones_inside": {"top": ["2 F on 2 cations at 2.17 Å, -0.78 e", "2 O on 3 cations at 2.10 Å, -1.31 e", "2 OH on 2 cations at 2.15 Å, -0.65 e"], "bottom": ["2 F on 2 cations at 2.17 Å, -0.78 e", "2 O on 3 cations at 2.10 Å, -1.31 e", "2 OH on 2 cations at 2.15 Å, -0.65 e"]}, "cell_A": [[5.085, 0.0, 0.0], [0.0, 5.273, 0.0], [0.0, 0.0, 30.1]], "fractional_positions": {"H": "0.8308 0.0620 0.7667; 0.3308 0.4379 0.7667; 0.3306 0.9380 0.2333; 0.8306 0.5624 0.2333", "O": "0.4501 0.3170 0.7535; 0.9500 0.1828 0.7535; 0.0898 0.3524 0.6784; 0.5898 0.1475 0.6784; 0.0911 0.8583 0.6584; 0.5911 0.6415 0.6584; 0.4959 0.2726 0.5901; 0.9959 0.2274 0.5901; 0.9963 0.7283 0.5785; 0.4963 0.7718 0.5785; 0.6016 0.1350 0.5113; 0.1016 0.3650 0.5113; 0.1016 0.8651 0.4887; 0.6016 0.6350 0.4887; 0.4962 0.2718 0.4215; 0.9962 0.2284 0.4215; 0.9957 0.7275 0.4100; 0.4957 0.7727 0.4100; 0.5909 0.1417 0.3416; 0.0908 0.3585 0.3416; 0.5896 0.6477 0.3216; 0.0896 0.8526 0.3216; 0.4498 0.8173 0.2465; 0.9498 0.6831 0.2465", "F": "0.0497 0.7033 0.7432; 0.5497 0.7966 0.7432; 0.5495 0.2968 0.2568; 0.0495 0.2035 0.2568", "Zr": "0.2510 0.0290 0.7132; 0.7510 0.4709 0.7132; 0.2436 0.5280 0.6239; 0.7436 0.9720 0.6239; 0.2447 0.0294 0.5449; 0.7447 0.4707 0.5448; 0.2447 0.5295 0.4552; 0.7447 0.9707 0.4552; 0.2435 0.0281 0.3761; 0.7435 0.4722 0.3761; 0.7508 0.9711 0.2869; 0.2507 0.5293 0.2868"}}, "notes_on_the_results": {"doubts": ["It lies on another cut of the crystal than the one that breaks the fewest bonds, on which it ended higher or left its phase. Like films may lie on either cut, and a difference between them can be mainly due to that.", "The bare film that its change counts from lies on another cut of the crystal, so that change includes rearranging the film from one cut to the other.", "The bare film that its change counts from is only metastable, 0.37 J/m² over one that has left the phase, in r²SCAN+rVV10."]}, "run_times": ["a crystal's r²SCAN+rVV10 relaxation in VASP, with steps from PET-MAD, 2 runs (12 atoms): 274 to 1,361 s each on 16 vCPUs (AMD EPYC).", "a search of the faces with the learned potential PET-MAD, 5 runs (36 to 44 atoms): 180 to 364 s each on 16 vCPUs (AMD EPYC, Intel Xeon).", "a film's r²SCAN+rVV10 relaxation in VASP, with steps from PET-MAD, 11 runs (36 to 44 atoms): 322 to 1,279 s each on 16 vCPUs (AMD EPYC, Intel Xeon).", "relaxations with the learned potential PET-MAD, 10 runs (36 to 44 atoms): 20 to 85 s each on 8 vCPUs (AMD EPYC, Intel Xeon).", "a film's single points in VASP, in r²SCAN+rVV10, r²SCAN, PBEsol and the LDA, with Bader's charges by critic2, 2 runs (36 to 44 atoms): 562 to 567 s each on 16 vCPUs (AMD EPYC, Intel Xeon).", "a film's one-shot HSE06 single point in VASP, after one in r²SCAN+rVV10, 2 runs (36 to 44 atoms): 342 to 367 s each on 16 vCPUs (Intel Xeon).", "a film's HSE06 single point in VASP, after one in r²SCAN+rVV10, 2 runs (36 to 44 atoms): 1,712 to 2,853 s each on 32 vCPUs (AMD EPYC, Intel Xeon).", "a crystal's single points in VASP, in r²SCAN+rVV10, r²SCAN, PBEsol and the LDA, with Bader's charges by critic2 (12 atoms): 230 s on 8 vCPUs (AMD EPYC).", "a crystal's one-shot HSE06 single point in VASP, after one in r²SCAN+rVV10, 3 runs (12 atoms): 86 to 197 s each on 8 vCPUs (AMD EPYC).", "a crystal's HSE06 single point in VASP, after one in r²SCAN+rVV10 (12 atoms): 710 s on 16 vCPUs (Intel Xeon).", "a crystal's single points in VASP, in r²SCAN+rVV10, r²SCAN, PBEsol and the LDA, with Bader's charges by critic2, 2 runs (12 atoms): 179 to 240 s each on 16 vCPUs (AMD EPYC).", "a crystal's HSE06 single point in VASP, after one in r²SCAN+rVV10, 2 runs (12 atoms): 1,148 to 1,197 s each on 32 vCPUs (AMD EPYC).", "a molecule's r²SCAN+rVV10 relaxation in VASP, and its single points in the other functionals (2 atoms): 496 s on 16 vCPUs (AMD EPYC)."]}